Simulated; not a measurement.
{"formula": "C8H18Cl4N2O4Pt", "space_group": "P2_1/c", "property": "refractive index and optical absorption", "method": {"name": "r²SCAN+rVV10 by independent particles, moved to HSE06's gap, without excitons, local fields, phonons or spin–orbit coupling", "program": "dft", "known_error": "In our tests on three crystals of molecules or rare-gas atoms the refractive index was 6 to 9% too high, partly because their relaxed cells are denser than the measured ones."}, "notes": ["If p, d or f levels of Pt form a band edge, spin–orbit coupling mixes them, which can brighten a weak or forbidden transition, though not one that parity forbids, and can shrink the spread between polarisations.", "If this gap lies between the filled and the empty d levels of Pt, excitations within that shell can absorb light far below it.", "The onsets rest on HSE06's gap, which is too narrow in such crystals, and leave out excitons, which lower a real edge and so take back much of that error, or reverse it. In our two tests, that gap lay 0.3 and 0.4 eV above the measured edge of absorption.", "Coordinates of k are in the reciprocal axes of the conventional cell.", "The remaining notes are on the crystal's structure and ground state.", "In a crystal of molecules, the gap in r²SCAN+rVV10 was typically 35 to 45% narrower than by G₀W₀ in our tests.", "With spin–orbit coupling a gap in r²SCAN+rVV10 is usually too narrow, so it needn't be nearer the real one than the gap without."], "caution": "Some of these results are doubtful; see the notes after them.", "structure": {"cell": {"a": 8.061, "b": 10.069, "c": 10.67, "beta": 125.08}, "sites": [["N", "4e", 0.2317, 0.0812, 0.5285], ["H", "4e", 0.0226, 0.0165, 0.6534], ["H", "4e", 0.1351, 0.6142, 1.0118], ["H", "4e", 0.1773, 0.1772, 0.5095], ["H", "4e", 0.1372, 0.697, 0.3035], ["H", "4e", 0.291, 0.0703, 0.4657], ["H", "4e", 0.3372, 0.0501, 0.759], ["H", "4e", 0.3419, 0.6655, 0.6226], ["H", "4e", 0.4637, 0.2285, 0.2423], ["H", "4e", 0.4789, 0.528, 0.1998], ["Pt", "2a", 0, 0, 0], ["C", "4e", 0.0644, 0.5172, 0.9713], ["C", "4e", 0.3475, 0.698, 0.8207], ["C", "4e", 0.4018, 0.063, 0.6941], ["C", "4e", 0.4557, 0.6798, 0.7453], ["O", "4e", 0.2132, 0.7042, 0.2568], ["O", "4e", 0.3797, 0.6326, 0.9287], ["Cl", "4e", 0.1066, 0.1619, 0.1836], ["Cl", "4e", 0.2214, 0.0867, 0.9491]], "relaxed_in": "r²SCAN+rVV10", "starting_structure": "a measured one from the Crystallography Open Database"}, "values": {"refractive_index_at_long_wavelengths": 1.74, "electronic_permittivity": 3.02, "refractive_index_at_589_nm": 1.76, "refractive_index_at_589_nm_by_polarisation": {"at 55° from a": 1.72, "along b": 1.76, "at 20° from c": 1.81}, "birefringence_at_long_wavelengths": 0.085, "birefringence_at_589_nm": 0.094, "abbe_number": 38, "onset_of_direct_absorption_at_1_per_μm_eV": 3.82, "onset_above_band_gap_eV": 0.09, "onset_of_direct_absorption_at_10_per_μm_eV": 5.59, "direct_absorption_at_589_nm_per_μm": 0, "efficiency_of_an_ideal_solar_cell_0.5_μm_thick_by_direct_absorption_percent": 0.2}, "ground_state": {"method": "r²SCAN+rVV10", "program": "dft", "energy_above_hull_meV_per_atom": 134, "magnetic_order": "none"}, "notes_on_the_results": {"notes": ["Every transition is moved up by 1.27 eV, which makes the least direct gap 3.81 eV, as in HSE06. The band gap in HSE06 is 3.73 eV, and without phonons nothing is absorbed between the two.", "The transition across r²SCAN+rVV10's least direct gap, at the zone-boundary point k = (0.5, 0, 0), is forbidden or nearly so: its Kane energy 2|p|²/m is under 0.01 eV. The first transition at that point whose mean Kane energy is 1 eV or more lies 2.10 eV higher.", "Some polarisation reaches 1 per μm at 3.81 eV, but from 4.28 to 5.39 eV none does, and only at 5.46 eV do they all. The first polarisation lies along b and the last at 20° from a, 90° apart. In between, the strongest absorption falls back to 0.00 per μm, at 5.00 eV.", "Up to 11 eV, the mean ε₂, smoothed by 0.1 eV, has peaks of 0.42 at 4.0 eV, 1.5 at 6.1 eV, 2.7 at 7.1 eV and 3.2 at 8.5 eV.", "Spin–orbit coupling, which is left out, narrows the least direct gap by 0.19 eV, and may move the onsets by as much.", "A weaker band lies below the main absorption, and the onset at 1 per μm may be either's."]}, "run_times": {"this_property": ["HSE06 single point with band energies (74 atoms, 20 k-points, bands at 7 k-points): 82 s on 32 vCPUs (Intel Xeon).", "r²SCAN+rVV10 single point with independent-particle optics (74 atoms, 36 k-points, 314 bands, k·p interpolation between the k-points): 34 s on 16 vCPUs (AMD EPYC).", "r²SCAN+rVV10 single point with independent-particle optics (74 atoms, 36 k-points, 1 k-point for the optics, 112 empty bands): 24 s on 16 vCPUs (AMD EPYC).", "Together these used 59 vCPU-minutes."]}}